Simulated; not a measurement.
{"formula": "Sr2Pd3Sb3", "space_group": "Immm", "property": "Bader charges", "method": {"name": "r²SCAN+rVV10, with Bader's analysis of the density", "program": "our DFT code", "known_error": "In our tests on over 100 crystals, our DFT code's and VASP's mean charges of an element differed by 0.01 e in the median, and by about 0.3 e at most, in perchlorates, where our DFT code's match a calculation with all the electrons."}, "notes": ["Sites are numbered by element in the order of the structure's list, and are given only where an element's atoms differ by 0.05 e or more.", "A Bader charge is not an oxidation state: in a salt it's usually smaller, and in an alloy it also counts how the atoms share the space.", "Our own script averages the atoms' charges, and gives any maximum of the density on a bond between two like atoms of a non-metal or metalloid to those atoms.", "Electrons between the atoms, as in an electride, count as an atom's unless the density has a maximum there.", "The values leave out spin–orbit coupling."], "values": {"mean_charges_e": {"Sr": 1.43, "Pd": -0.63, "Sb": -0.33}, "charges_of_unlike_sites_e": {"Pd1": -0.51, "Pd2": -0.51, "Pd3": -0.83, "Pd4": -0.56, "Sb1": -0.12, "Sb2": -0.64, "Sb3": -0.21}, "mean_basin_volumes_Å3": {"Sr": 19.6, "Pd": 23.8, "Sb": 28.8}}, "structure": {"cell": {"a": 4.497, "b": 4.615, "c": 37.927}, "sites": [["Sr", "4i", 0, 0, 0.1767], ["Sr", "4j", 0.5, 0, 0.4305], ["Pd", "2a", 0, 0, 0], ["Pd", "2c", 0.5, 0.5, 0], ["Pd", "4j", 0.5, 0, 0.1088], ["Pd", "4j", 0.5, 0, 0.2484], ["Sb", "4i", 0, 0, 0.2857], ["Sb", "4i", 0, 0, 0.3614], ["Sb", "4j", 0.5, 0, 0.0402]], "relaxed_in": "r²SCAN+rVV10", "starting_structure": "a calculated one, made by putting other elements into a structure from the Materials Project or the Crystallography Open Database and relaxing it with the learned potential PET-OMat"}, "ground_state": {"method": "r²SCAN+rVV10", "program": "our DFT code", "energy_above_hull_meV_per_atom": 7, "magnetic_order": "none"}, "run_times": {"this_property": ["Our DFT code, r²SCAN+rVV10 single point with Bader charges (16 atoms, 256 k-points): 39 s on 16 vCPUs (AMD EPYC)."]}}